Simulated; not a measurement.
{"formula": "La2C3", "space_group": "I-43d", "property": "relaxed structure and formation energy", "method": {"name": "r²SCAN", "program": "dft", "known_error": "On alloys and other crystals with few anions or none in our tests, it missed measured formation enthalpies by 0.05 eV per atom and volumes by 1.5% on average. Its competing phases and elements may have used any of our builds. Put on one zero, their energies agreed within 0.13 meV per atom in nine of ten, but about one magnetic run in fifty ended in another state."}, "notes": ["A learned potential took the relaxation's first steps, and DFT finished it. No distortion of lower symmetry was looked for, except any that an order of spins or orbitals brings, so the crystal may be unstable against one.", "The hull is built from a list of measured and predicted phases of these elements, in the same method. Most of those were relaxed by a learned potential and then loosely by DFT, which in a few left the potential's cell as it was.", "The states at the Fermi level are averaged over about 0.1 eV.", "Our list of phases has no other structure of this formula, so none was compared."], "values": {"formation_energy_eV_per_atom": -0.301, "energy_above_hull_meV_per_atom": 14, "cohesive_energy_eV_per_atom": 6.44, "band_gap_eV": 0.0, "states_at_fermi_level_per_eV_per_atom": 0.46, "unenhanced_sommerfeld_coefficient_mJ_per_K2_per_mol_of_atoms": 1.07, "density_g_per_cm3": 6.04, "volume_Å3_per_atom": 17.24, "magnetic_order": "none", "dimensions_of_bonding": 3, "is_polar": false, "nearest_neighbours_Å": {"C–C": 1.32, "La–C": 2.71}, "neighbours": {"La": "9 C (3 at 2.71, 3 at 2.84 and 3 at 3.01 Å) and 5 La (3 at 3.62 and 2 at 3.83 Å)", "C": "1 C at 1.32 Å and 6 La (2 at 2.71, 2 at 2.84 and 2 at 3.01 Å)"}, "lowest_mixture_of_other_formulas": [{"formula": "La4C7", "space_group": "P2_1/c", "share_of_atoms": 0.733, "formation_energy_eV_per_atom": -0.325, "structure_is_by_analogy": true}, {"formula": "LaC", "space_group": "P-1", "share_of_atoms": 0.267, "formation_energy_eV_per_atom": -0.287, "structure_is_from": "Alexandria"}], "energy_above_that_mixture_meV_per_atom": 14}, "measured": ["Measured at an unlisted temperature: a = 8.817 Å (Atoji et al., Journal of the American Chemical Society 80, 1804, 1958; COD 4124623). The relaxed volume is 0.6% larger. In the measured cell, the relaxed fractional coordinates put every atom within 0.02 Å of its measured place.", "The measured bulk modulus is 89 GPa, at room temperature, by x-ray diffraction under pressure, on a powder (Wang et al., arXiv:cond-mat/0503597, 2005).", "The measured slope of the bulk modulus with pressure is 5.5, at room temperature, by x-ray diffraction under pressure, on a powder (Wang et al., arXiv:cond-mat/0503597, 2005).", "The measured Debye temperature is 349 K, from the heat capacity, on a polycrystal (Kim et al., arXiv:cond-mat/0703279, 2007).", "The measured superconducting critical temperature is about 13.4 K, with about 2% of the carbon missing, from the heat capacity, on a polycrystal (Kim et al., arXiv:cond-mat/0703279, 2007).", "The measured Sommerfeld coefficient is 10.6 mJ/K² per mole of formula units, with about 2% of the carbon missing, below 15 K, from the heat capacity, on a polycrystal (Kim et al., arXiv:cond-mat/0703279, 2007).", "Measured: Sommerfeld coefficient 2.12 mJ/(K²·mol of atoms) (Pu2C3 type).", "Measured: Sommerfeld coefficient 2.12 mJ/(K² mol of atoms) (with about 2% of the carbon missing, below 15 K, from the heat capacity, on a polycrystal).", "Measured: density 6.079 g/cm³ (X-ray density).", "Measured: density 6.08 g/cm³.", "Measured: volume 17.14 Å³/atom (diffraction)."], "structure": {"cell": {"a": 8.835}, "sites": [["La", "16c", 0.0521, 0.0521, 0.0521], ["C", "24d", 0.3004, 0, 0.25]], "relaxed_in": "r²SCAN", "before_relaxation": {"source": "a measured one from the Crystallography Open Database", "space_group": "I-43d", "cell": {"a": 8.817}, "sites": [["La", "16c", 0.053, 0.053, 0.053], ["C", "24d", 0.3, 0, 0.25]]}}, "notes_on_the_results": {"notes": ["Through its 9 C, La shares faces with 11 La, edges with 3 La, and corners with 6 La.", "The formation energy is relative to double hcp La and graphite.", "The relaxed crystal is itself among the listed phases, one from the Materials Project, and the Materials Project or the COD lists a sample in its space group.", "No lower state came from starting with parallel or opposed spins."]}, "run_times": {"relaxation_and_ground_state": ["r²SCAN single point, 8 runs (20 atoms): from 12 s (5×5×5 k-mesh, light settings) to 36 s (5×5×5 k-mesh, spin-polarised, light settings) on 4 vCPUs, summing to 3.3 min.", "r²SCAN single point, 4 runs (spin-polarised, light settings): from 13 s to 29 s (both of those: 40 atoms, 54 k-points) on 16 vCPUs (AMD EPYC), summing to 81 s.", "r²SCAN relaxation (20 atoms, 5×5×5 k-mesh, 5 steps): 9 s on 16 vCPUs (AMD EPYC).", "r²SCAN single point with band energies (20 atoms, 5×5×5 k-mesh, bands at 47 k-points): 17 s on 16 vCPUs (AMD EPYC).", "Together these used 42 vCPU-minutes."]}}